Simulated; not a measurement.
{"formula": "MnCrTi(PO4)3", "space_group": "R3c", "property": "band gap", "method": {"name": "HSE06, without phonons or spin–orbit coupling", "program": "dft", "known_error": "In our tests on 44 magnetic insulators of 3d metals, HSE06 missed the measured gap, mostly an edge of absorption, by 0.7 eV on average, and was usually too wide."}, "notes": ["The least direct gap is taken within one spin.", "Excitations within a partly filled d shell can absorb light far below this gap.", "Coordinates of k are in the reciprocal axes of the conventional cell.", "The remaining notes are on the crystal's structure and ground state.", "r²SCAN+U can choose the wrong magnetic order, or give one to a crystal that really has none."], "caution": "The crystal's structure or ground state is in some doubt; see the notes after the results.", "structure": {"cell": {"a": 8.532, "c": 20.923}, "sites": [["Mn", "6a", 0, 0, 0.0009], ["Cr", "6a", 0, 0, 0.1414], ["Ti", "6a", 0, 0, 0.3543], ["P", "18b", 0.0002, 0.2917, 0.248], ["O", "18b", 0.0002, 0.1943, 0.1883], ["O", "18b", 0.0238, 0.1857, 0.9207], ["O", "18b", 0.1444, 0.4774, 0.9755], ["O", "18b", 0.1666, 0.4828, 0.2449]], "relaxed_in": "r²SCAN+U (U = 1.7 eV on Mn, 1 eV on Cr and 1.4 eV on Ti)", "starting_structure": "a calculated one from the Materials Project"}, "values": {"band_gap_eV": 3.8, "gap_type": "indirect, but nearly direct", "valence_top_at": "zone-boundary point k = (0, 0.5, 1)", "conduction_bottom_at": "Γ", "least_direct_gap_eV": 3.81, "least_direct_gap_at": "zone-boundary point k = (0, 0.5, 1)", "sizes_of_the_largest_moments_within_atomic_spheres_μB": {"Mn": 4.34, "Cr": 2.41}}, "ground_state": {"method": "r²SCAN+U", "program": "dft", "energy_above_hull_meV_per_atom": 0, "band_gap_eV": 2.47, "magnetic_order": "ferrimagnetic", "kind_of_order_is_decided_in_this_method": false}, "notes_on_the_results": {"notes": ["Both edges belong to the minority spin.", "The remaining notes are on the crystal's structure and ground state.", "The magnetic order is undecided, since the lowest states are too close to rank with confidence.", "The gap depends on the order: in r²SCAN+U and on the same k-points, another state, with opposed spins and no net moment, has a gap that is 0.07 eV wider."]}, "run_times": {"this_property": ["HSE06 single point with band energies (36 atoms, 16 k-points, bands at 2 k-points, spin-polarised): 2.0 min on 16 vCPUs (AMD EPYC)."]}}